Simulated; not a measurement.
{"formula": "LiAgCaCl4", "space_group": "Imma", "property": "relaxed structure and formation energy", "method": {"name": "r²SCAN", "program": "dft", "known_error": "On oxides and halides in our tests, it missed measured formation enthalpies by 0.07 eV per atom and volumes by 1% on average. Its competing phases and elements may have used any of our builds. Put on one zero, their energies agreed within 0.13 meV per atom in nine of ten, but about one magnetic run in fifty ended in another state."}, "notes": ["A learned potential took the relaxation's first steps, and DFT finished it. No distortion of lower symmetry was looked for, except any that an order of spins or orbitals brings, so the crystal may be unstable against one.", "The hull is built from a list of measured and predicted phases of these elements, in the same method. Most of those were relaxed by a learned potential and then loosely by DFT, which in a few left the potential's cell as it was.", "In our tests the cohesive energies of 22 transition metals missed by 0.4 eV per atom on average, and a compound carries its elements' errors in proportion.", "A label such as Cl1 counts that element's sites, in the structure's order.", "The formation energy is relative to bcc Li, fcc Ag, fcc Ca and Cl₂ molecules.", "Our list of phases has no other structure of this formula, so none was compared.", "r²SCAN puts Cu's and Ag's filled d levels too high, so such a compound's gap is typically 1 to 2 eV too narrow, and can close."], "structure": {"cell": {"a": 7.567, "b": 8.14, "c": 10.963}, "sites": [["Li", "4c", 0.25, 0.25, 0.25], ["Ag", "4e", 0, 0.25, 0.6597], ["Ca", "4a", 0, 0, 0], ["Cl", "8h", 0, 0.0344, 0.2461], ["Cl", "8i", 0.2413, 0.25, 0.0061]], "relaxed_in": "r²SCAN", "before_relaxation": {"source": "a calculated one from the Alexandria database", "space_group": "Imma", "cell": {"a": 7.701, "b": 8.18, "c": 11.043}, "sites": [["Li", "4c", 0.25, 0.25, 0.25], ["Ag", "4e", 0, 0.25, 0.6567], ["Ca", "4a", 0, 0, 0], ["Cl", "8h", 0, 0.0343, 0.2461], ["Cl", "8i", 0.239, 0.25, 0.007]]}}, "values": {"formation_energy_eV_per_atom": -1.932, "energy_above_hull_meV_per_atom": 18, "cohesive_energy_eV_per_atom": 3.61, "band_gap_eV": 3.88, "gap_is_direct": true, "least_direct_gap_eV": 3.88, "density_g_per_cm3": 2.92, "volume_Å3_per_atom": 24.11, "magnetic_order": "none", "dimensions_of_bonding": 3, "is_polar": false, "nearest_neighbours_Å": {"Ag–Cl": 2.54, "Li–Cl": 2.58, "Ca–Cl": 2.71}, "neighbours": {"Li": "6 Cl (4 at 2.58 and 2 at 2.67 Å) [LiCl₆ octahedron, angles 86 to 94°]", "Ag": "4 Cl (2 at 2.54 and 2 at 2.67 Å) [AgCl₄, with angles of 94, 106 and 132°]", "Ca": "6 Cl (2 at 2.71 and 4 at 2.73 Å) [CaCl₆ octahedron, angles 84 to 96°]", "Cl1": "1 Ag at 2.54 Å, 2 Li at 2.58 Å and 1 Ca at 2.71 Å", "Cl2": "1 Ag at 2.67 Å, 1 Li at 2.67 Å and 2 Ca at 2.73 Å"}, "shortest_distances_of_other_pairs_Å": {"Li–Li": 3.78, "Li–Ca": 3.9}, "lowest_mixture_of_other_formulas": [{"formula": "CaCl2", "space_group": "Pbcn", "share_of_atoms": 0.429, "formation_energy_eV_per_atom": -2.74, "structure_is_from": "the Materials Project"}, {"formula": "AgCl", "space_group": "Fm-3m", "share_of_atoms": 0.286, "formation_energy_eV_per_atom": -0.642, "structure_is_from": "the Materials Project"}, {"formula": "LiCl", "space_group": "Fm-3m", "share_of_atoms": 0.286, "formation_energy_eV_per_atom": -2.071, "structure_is_from": "the Materials Project"}], "energy_above_that_mixture_meV_per_atom": 18}, "notes_on_the_results": {"notes": ["Through its 6 Cl, Li shares edges with 2 Li and 4 Ca, and corners with 6 Ag. Through its 4 Cl, Ag shares corners with 6 Li and 6 Ca. Through its 6 Cl, Ca shares edges with 4 Li and 2 Ca, and corners with 6 Ag.", "No moments survive from a start with parallel spins.", "The band gap is direct, at Γ."]}, "run_times": {"relaxation_and_ground_state": ["The learned potential PET-MAD, first guess at the structure, which DFT may not use (14 atoms): 9 s on 4 vCPUs (AMD EPYC).", "r²SCAN single point, 2 runs (14 atoms): 13 s (3×3×3 k-mesh, spin-polarised) and 19 s (5×5×5 k-mesh) on 4 vCPUs (Intel Xeon).", "r²SCAN relaxation (14 atoms, 3×3×3 k-mesh, 5 steps): 16 s on 4 vCPUs (Intel Xeon).", "r²SCAN single point with band energies (14 atoms, 3×3×3 k-mesh, bands at 54 k-points): 10 s on 16 vCPUs (Intel Xeon).", "r²SCAN single point with band energies (14 atoms, 3×3×3 k-mesh, bands at 4 k-points): 8 s on 4 vCPUs (AMD EPYC).", "Together these used 7.0 vCPU-minutes."]}}